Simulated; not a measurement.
{"formula": "BaSe", "space_group": "Fm-3m", "property": "relaxed structure and ground state", "method": {"name": "PBE+D3", "program": "dft", "in_general": "The crystal is relaxed with density functional theory in a plane-wave PAW code, using PBE+D3, with spin. That is PBE, a GGA functional, with the D3(BJ) correction for dispersion forces. DFT starts from a learned potential's guess (PET-MAD or PET-OMat) where that lies near the starting structure, and from the starting structure too where the guess goes far. A few collinear magnetic orders are tried wherever a moment survives, and the relaxation keeps the starting symmetry unless such an order lowers it. All this is at 0 K, for perfectly ordered crystals, without zero-point energy, spin–orbit coupling or a Hubbard U."}, "structure": {"cell": {"a": 6.578}, "sites": [["Ba", "4a", 0, 0, 0], ["Se", "4b", 0.5, 0.5, 0.5]], "relaxed_in": "PBE+D3", "starting_structure": "a measured one from the Crystallography Open Database", "before_relaxation": {"space_group": "Fm-3m", "cell": {"a": 6.6}, "sites": [["Ba", "4a", 0, 0, 0], ["Se", "4b", 0.5, 0.5, 0.5]]}}, "values": {"volume_Å3_per_atom": 35.57, "density_g_per_cm3": 5.05, "formation_energy_eV_per_atom": -2.107, "band_gap_eV": 1.96, "least_direct_gap_eV": 2.16, "magnetic_order": "none"}, "measured": ["Measured at an unlisted temperature: a = 6.600 Å (Wyckoff, Crystal Structures, volume 1, 1963; COD 9008601). The relaxed volume is 1.0% smaller."], "notes_on_the_results": {"notes": ["Relaxed BaSe: space group Fm-3m, 2 atoms in the primitive cell, 35.57 Å³ per atom, 5.05 g/cm³", "Neighbours: Ba has 6 Se at 3.29 Å [BaSe₆ octahedron]. Se has 6 Ba at 3.29 Å.", "Formation energy: −2.107 eV per atom, from bcc Ba (space group Im-3m) and trigonal Se (space group P3_121).", "Magnetism: no moments survive from a start with parallel spins.", "Band gap (PBE+D3): 1.96 eV, indirect, from Γ to X. The least direct gap is 2.16 eV, at X."]}, "run_times": {"this_calculation": ["PBE+D3 single point (2 atoms, 5×5×5 k-mesh, spin-polarised): 2 s on 4 vCPUs (Intel Xeon).", "PBE+D3 relaxation, 2 runs (2 atoms): 4 s (8×8×8 k-mesh, 3 steps) and 17 s (5×5×5 k-mesh, 5 steps) on 4 vCPUs (Intel Xeon).", "PBE+D3 single point with band energies, 3 runs (2 atoms, 5×5×5 k-mesh): from 1 s (bands at 11 k-points) to 3 s (bands at 47 k-points) on 4 vCPUs (Intel Xeon), summing to 6 s.", "s-dftd3, D3 dispersion energies at several volumes (2 atoms): 1 s on 4 vCPUs (AMD EPYC).", "Together these used 2.0 vCPU-minutes."]}}